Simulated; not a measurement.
{"material": "amorphous Zr₃₆La₂₆Si₂₆Hf₁₂ oxide", "nominal_atomic_percent": {"Hf": 4.18, "La": 9.06, "O": 65.16, "Si": 9.06, "Zr": 12.54}, "how_its_cells_were_made": "The learned potential PET-MAD-S 1.6 cooled 6 melts of about 100 atoms (starting temperature 4100 to 4500 K) at 91 to 98 K/ps, with its pressure corrected to DFT's, to 45% of their starting temperature, and then to 300 K in a few ps. VASP, in r²SCAN+rVV10 without spin, then relaxed each glass's atoms and volume at 0 K. Springs kept the hot anions from pairing. So fast a quench leaves more disorder than a real glass has, and the composition may really crystallise or unmix.", "cell": "Number 4 of 6. One cell's values scatter about the glass's.", "atoms_in_the_cell": {"Hf": 4, "La": 8, "O": 64, "Si": 9, "Zr": 13}, "structure": {"method": "A learned potential's quench, last relaxed in r²SCAN+rVV10 by our DFT code.", "cubic_cell_side_angstrom": 11.067, "positions_angstrom": {"Hf": [[4.98, 0.47, 5.69], [3.53, 2.63, 7.42], [1.85, 2.29, 10.12], [8.83, 6.32, 10.83]], "La": [[7.73, 0.12, 3.72], [3.95, 0.83, 2.24], [10.38, 8.11, 7.49], [2.41, 5.99, 7.27], [4.81, 7.66, 10.93], [6.93, 3.45, 1.74], [4.81, 8.35, 4.44], [0.51, 5.02, 1.44]], "O": [[4.49, 5.04, 0.37], [0.61, 7.09, 5.82], [2.44, 7.82, 3.49], [8.35, 6.87, 1.69], [10.74, 9.34, 9.61], [6.37, 6.66, 6.26], [1.12, 7.13, 8.89], [7.99, 8.54, 7.52], [7.11, 7.59, 3.93], [2.33, 3.56, 0.73], [7.01, 4.97, 4.33], [8.21, 2.59, 3.35], [3.1, 1.4, 5.88], [10.07, 0.54, 3.31], [5.78, 8.45, 8.89], [7.38, 3.54, 7.35], [6.03, 0.48, 9.63], [8.91, 6.46, 8.81], [0.68, 9.94, 4.73], [1.69, 1.01, 2.6], [10.03, 2.46, 7.68], [7.97, 9.88, 9.86], [3.19, 1.08, 0.09], [8.94, 6.53, 5.5], [1.81, 9.68, 7.43], [10.71, 6.87, 0.16], [4.62, 7.31, 2.26], [3.63, 3.54, 9.39], [2.94, 5.28, 2.55], [0.4, 0.89, 10.62], [2.95, 9.11, 10.07], [6.06, 1.88, 4.72], [1.49, 2.95, 8.05], [6.91, 6.69, 10.44], [10.55, 10.96, 7.14], [5.02, 10.04, 0.48], [0.65, 9.42, 1.56], [9.2, 10.96, 0.7], [11.0, 6.59, 3.14], [7.23, 9.3, 1.98], [8.28, 0.65, 8.07], [0.09, 3.54, 10.34], [2.35, 7.07, 0.85], [2.77, 1.04, 8.73], [4.59, 3.17, 2.19], [8.75, 1.37, 5.58], [4.96, 5.8, 8.95], [8.73, 2.1, 10.23], [5.18, 10.58, 3.8], [3.63, 4.3, 6.51], [6.61, 1.16, 1.59], [6.17, 3.59, 10.13], [0.43, 4.62, 6.56], [9.41, 3.86, 5.2], [0.31, 4.08, 3.55], [10.29, 2.52, 1.48], [8.96, 4.41, 0.38], [3.77, 7.83, 6.7], [5.4, 1.79, 7.43], [9.35, 8.84, 3.38], [0.45, 2.03, 5.68], [3.38, 10.03, 5.49], [4.47, 10.28, 7.72], [6.58, 10.38, 6.04]], "Si": [[8.1, 8.1, 2.66], [0.29, 3.08, 6.97], [4.83, 4.5, 9.89], [3.59, 4.2, 1.49], [7.4, 6.39, 5.05], [9.81, 3.01, 11.05], [3.32, 9.33, 7.0], [9.46, 1.08, 6.99], [3.05, 6.92, 2.31]], "Zr": [[6.94, 6.9, 8.3], [6.97, 10.64, 0.41], [0.36, 8.53, 3.36], [6.76, 10.0, 8.06], [7.46, 3.25, 5.36], [10.23, 2.49, 3.88], [3.95, 10.85, 9.81], [0.12, 0.37, 1.63], [1.39, 0.07, 6.02], [6.97, 2.27, 8.78], [9.69, 11.01, 9.86], [1.08, 8.21, 10.53], [10.66, 5.57, 4.9]]}}, "density": {"method": "The volume that VASP's r²SCAN+rVV10 gave after the learned potential's quench.", "known_error": "It was 4% from the measured density (root mean square) in 45 oxide glasses and dense films.", "g_per_cm3": 5.25}, "thermal_conductivity": {"method": "Calculated by the harmonic theory of Allen and Feldman, in r²SCAN+rVV10 without spin, by our plane-wave PAW DFT code. That relaxed the cell's atoms again at its volume, to 0.003 eV/Å, and found its force constants by perturbation theory, at 500 eV and Γ. They were interpolated to 4×4×4 wavevectors, with the long-ranged forces of the Born charges. A mode's diffusivity sums its couplings to the others by the heat flux, and we gave that sum's delta function a Gaussian's standard deviation of 1.2 meV, which is four spacings of the lower half of the modes. The modes have Bose–Einstein statistics, and the structure is frozen at every temperature. Anharmonicity, the long free paths of sound waves, any electrons' heat and a film's interfaces are left out.", "known_error": "It usually reads low, and it failed its check on films. For about 55 bulk oxide glasses at room temperature, it gave a median 0.8 of the measured value, and 0.65 to 1.1 for eight in ten. About a quarter of those were measured as diffusivities, which we multiplied by our own heat capacities. For 19 oxide and nitride films the median was 0.8 too, but that range was 0.5 to 1.6, and it predicted the changes between one laboratory's films no better than assuming none. In–Zn and In–Ga–Zn oxides read 0.45 to 0.75, and no oxide of Hf or Zr could be checked. Other temperatures are nearly unchecked, and the cold values can be much lower still, as Si₃N₄'s was at 100 K.", "at_300_k_w_per_m_k": 0.708, "along_x_y_and_z_at_300_k_w_per_m_k": [0.703, 0.724, 0.695], "by_temperature_w_per_m_k": {"100 K": 0.365, "150 K": 0.496, "200 K": 0.591, "250 K": 0.659, "300 K": 0.708, "400 K": 0.77, "500 K": 0.806, "600 K": 0.828}}, "dielectric_response": {"method": "Perturbation theory in r²SCAN+rVV10 by our DFT code, on a shifted 2×2×2 mesh, with the ions' part from the harmonic modes at Γ. One soft mode can dominate that part in a cell.", "known_error": "These weren't themselves checked against measurements. In 356 oxide cells both constants were a median 2% above those of a method in VASP, whose static constant erred by about 25% against measured oxides. That one was 1.6 to 1.8 times too high for five of nine films with much La or Zr, and only 0.4 to 0.6 of the four highest measured constants, those of Nb₂O₅, SrTa₂O₆, LaLuO₃ and a bismuth borate.", "electronic_dielectric_constant": 3.75, "static_dielectric_constant": 16.1, "mean_born_charges_e": {"Hf": 4.69, "La": 4.21, "O": -2.28, "Si": 3.36, "Zr": 4.86}}, "run_times": ["r²SCAN+rVV10 relaxation, perturbation theory with a field and Allen–Feldman sums in our DFT code (98 atoms): 536 s on 16 vCPUs (AMD EPYC)."]}